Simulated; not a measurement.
{"formula": "Sc2TeS2", "space_group": "Immm", "property": "refractive index and optical absorption", "method": {"name": "r²SCAN+rVV10 by independent particles, moved to HSE06's gap, without excitons, local fields, phonons or spin–orbit coupling", "program": "dft", "known_error": "In our tests on 54 crystals with direct gaps over 1.2 eV, it missed the refractive index measured below the gap by 3% on average, while Abbe numbers were about a quarter too high, and absorption near the edge was often only half the measured."}, "notes": ["If p, d or f levels of Te form a band edge, spin–orbit coupling mixes them, which can brighten a weak or forbidden transition, though not one that parity forbids, and can shrink the spread between polarisations.", "The onsets share the error of HSE06's gap. In our tests on 150 semiconductors to which it gave 1 to 4 eV, HSE06 missed the measured gap by 0.3 eV on average, and was up to about 1 eV too narrow in ionic ones.", "The remaining notes are on the crystal's structure and ground state.", "Without spin–orbit coupling, a narrow gap in r²SCAN+rVV10 of a compound of Sb, Te, Hg or Tl can be too wide as well as too narrow."], "caution": "Some of these results are doubtful; see the notes after them.", "values": {"refractive_index_at_long_wavelengths": 2.87, "electronic_permittivity": 8.26, "refractive_index_at_589_nm": 3.66, "refractive_index_at_589_nm_by_polarisation": {"along a": 3.94, "along b": 3.08, "along c": 3.9}, "birefringence_at_long_wavelengths": 0.398, "birefringence_at_589_nm": 0.867, "abbe_number": null, "onset_of_direct_absorption_at_1_per_μm_eV": 2.12, "onset_above_band_gap_eV": 0.59, "onset_of_direct_absorption_at_10_per_μm_eV": 2.27, "direct_absorption_at_589_nm_per_μm": 0.63, "efficiency_of_an_ideal_solar_cell_0.5_μm_thick_by_direct_absorption_percent": 13.6}, "structure": {"cell": {"a": 3.899, "b": 5.079, "c": 12.535}, "sites": [["Sc", "4i", 0, 0, 0.1706], ["Te", "2b", 0, 0.5, 0.5], ["S", "4j", 0.5, 0, 0.3044]], "relaxed_in": "r²SCAN+rVV10", "starting_structure": "a calculated one, made by putting other elements into a structure from the Materials Project or the Crystallography Open Database and relaxing it with the learned potential PET-OMat"}, "ground_state": {"method": "r²SCAN+rVV10", "program": "dft", "energy_above_hull_meV_per_atom": 25, "magnetic_order": "none"}, "notes_on_the_results": {"notes": ["Every transition is moved up by 0.54 eV, which makes the least direct gap 2.07 eV, as in HSE06. The band gap in HSE06 is 1.52 eV, and without phonons nothing is absorbed between the two.", "The transition across r²SCAN+rVV10's least direct gap, at Γ, is weak: its Kane energy 2|p|²/m is 0.67 eV, as a mean over polarisations (0.00 along a, 2.0 along b and 0.00 along c). The first transition at that point whose mean Kane energy is 1 eV or more lies 0.31 eV higher.", "Some polarisation reaches 1 per μm at 2.10 eV, and at 2.20 eV all of them do, a spread of 0.10 eV. By axis, it is first reached at 2.20 eV along a, 2.12 eV along b and 2.10 eV along c.", "Up to 9 eV, the mean ε₂, smoothed, has peaks of 11 at 2.8 eV, 7.7 at 5.3 eV and 5.5 at 7.8 eV.", "Light of 589 nm lies above the direct gap, so the index there is the real part of a complex one, which we haven't tested and which can change fast with the wavelength. The mean index rises by 0.7691 from 656 to 486 nm, for an Abbe number of 3.5, which doesn't count, since the crystal absorbs at or near those wavelengths.", "Sunlight (AM1.5G) offers 28.2 mA/cm² above the band gap of 1.52 eV, of which a film 500 nm thick on a mirror, with no reflection at its front, absorbs 12.3. With only the radiative loss of a perfect absorber with that gap, a film's efficiency would be 13.6%. That counts only direct absorption. With so indirect a gap a real film also absorbs with a phonon's help, as silicon does, and could be far more efficient.", "Spin–orbit coupling, which is left out, narrows the band gap by 0.09 eV, but hardly changes the least direct one."]}, "run_times": {"this_property": ["HSE06 single point with band energies (5 atoms, 144 k-points, bands at 6 k-points): 44 s on 16 vCPUs (AMD EPYC).", "r²SCAN+rVV10 single point with independent-particle optics, 2 runs (5 atoms, 144 k-points): 11 s (1 k-point for the optics, 20 empty bands) and 68 s (34 empty bands) on 4 vCPUs (AMD EPYC).", "Together these used 17 vCPU-minutes."]}}